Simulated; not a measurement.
{"formula": "BiCuIn4Se8", "space_group": "R3m", "property": "Bader charges", "method": {"name": "r²SCAN+rVV10, with Bader's analysis of the density", "program": "our DFT code", "known_error": "In our tests on over 100 crystals, our DFT code's and VASP's mean charges of an element differed by 0.01 e in the median, and by about 0.3 e at most, in perchlorates, where our DFT code's match a calculation with all the electrons."}, "notes": ["Sites are numbered by element in the order of the structure's list, and are given only where an element's atoms differ by 0.05 e or more.", "A Bader charge is not an oxidation state: in a salt it's usually smaller, and in an alloy it also counts how the atoms share the space.", "Our own script averages the atoms' charges, and gives any maximum of the density on a bond between two like atoms of a non-metal or metalloid to those atoms.", "Electrons between the atoms, as in an electride, count as an atom's unless the density has a maximum there.", "The values leave out spin–orbit coupling.", "The remaining notes are on the crystal's structure and ground state.", "r²SCAN+rVV10 puts Cu's and Ag's filled d levels too high, so such a compound's gap is typically 0.6 to 1.1 eV too narrow, and can close."], "values": {"mean_charges_e": {"Bi": 1.17, "Cu": 0.48, "In": 1.22, "Se": -0.82}, "charges_of_unlike_sites_e": {"In1": 1.18, "In2": 1.24}, "mean_basin_volumes_Å3": {"Bi": 22.5, "Cu": 16.7, "In": 18.1, "Se": 31.6}}, "structure": {"cell": {"a": 8.031, "c": 19.587}, "sites": [["Bi", "3a", 0, 0, 0], ["Cu", "3a", 0, 0, 0.3696], ["In", "3a", 0, 0, 0.6199], ["In", "9b", 0.1759, 0.8241, 0.8259], ["Se", "3a", 0, 0, 0.243], ["Se", "3a", 0, 0, 0.7543], ["Se", "9b", 0.1695, 0.8305, 0.0824], ["Se", "9b", 0.1732, 0.8268, 0.5702]], "relaxed_in": "r²SCAN+rVV10", "starting_structure": "a calculated one from the Alexandria database"}, "ground_state": {"method": "r²SCAN+rVV10", "program": "our DFT code", "energy_above_hull_meV_per_atom": 32, "magnetic_order": "none"}, "run_times": {"this_property": ["Our DFT code, r²SCAN+rVV10 single point with Bader charges (14 atoms, 6×6×6 k-mesh): 27 s on 16 vCPUs (AMD EPYC)."]}}